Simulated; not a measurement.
{"formula": "PtRuO4", "space_group": "Cmmm", "property": "optical response and colour of a metal", "method": {"name": "r²SCAN", "program": "dft", "known_error": "In our tests on 21 metals, its reflectance near 633 nm missed the measured one by 4 percentage points in the median, but by 19 to 28 in copper, TiN and AuAl₂, and in an earlier test by 38 in VN."}, "notes": ["The spectrum is that of independent particles, without local fields or spin–orbit coupling. The free electrons' damping isn't calculated, but taken as 0.1 eV. The transitions between bands are smeared by 0.1 eV, and their lifetimes, which would smooth peaks and dips, are left out.", "A reflectance is a flat surface's at normal incidence, and the colour is that of its mirror reflection in daylight. They and ε are means over polarisations. The film is free-standing and has that mean ε, and the sunlight is AM1.5G. The sphere is far smaller than the wavelength, and a value for a range is a mean over photon energy.", "These are the figures of the magnetic order that is given, and can change much with that order. The plasma energy and colour can be far off if the moments are false.", "The remaining notes are on the crystal's structure and ground state.", "The ground state's two gaps alone don't show whether spin–orbit coupling has inverted the bands.", "Without a U, r²SCAN can turn an insulating oxide or halide with moments into a metal.", "The magnetic orders were compared without spin–orbit coupling, which is strong on Ru, and can change which is lowest.", "r²SCAN can give a metal moments that are too large, or that the real one lacks, and can choose the wrong order."], "caution": "Some of these results are doubtful; see the notes after them.", "values": {"unscreened_plasma_energy_of_free_electrons_eV": null, "polarisation_of_plasmon_and_onset": "none, as they are those of the mean ε", "lowest_plasmon_eV": null, "interband_onset_eV": 0.39, "reflectance_percent": {"450 nm": 34, "550 nm": 34, "633 nm": 33, "650 nm": 33}, "permittivity_at_633_nm": {"ε1": 9.3, "ε2": 8.5}, "interband_ε2": {"0.5 eV": 3.4, "0.75 eV": 2.5, "1 eV": 9.6, "1.25 eV": 10, "1.5 eV": 11, "2 eV": 8.5, "3 eV": 8.5, "5 eV": 5.5}, "colour_CIELAB": {"L*": 65, "a*": -1, "b*": 0, "C*": 1}, "sunlight_absorbed_by_an_opaque_piece_percent": 63, "daylight_through_a_10_nm_film_percent": 42, "width_of_hyperbolic_range_eV": 0.0, "absorption_of_a_small_sphere_in_water_um2_per_um3": {"400 to 700 nm": 11, "700 to 1350 nm": 4.4}, "mean_interband_ε2_from_800_to_2500_nm": 7.6}, "structure": {"cell": {"a": 6.423, "b": 6.388, "c": 3.136}, "sites": [["Pt", "2a", 0, 0, 0], ["Ru", "2c", 0.5, 0, 0.5], ["O", "4h", 0.1944, 0, 0.5], ["O", "4i", 0, 0.3114, 0]], "relaxed_in": "r²SCAN", "starting_structure": "a calculated one from the Open Quantum Materials Database"}, "ground_state": {"method": "r²SCAN", "program": "dft", "energy_above_hull_meV_per_atom": 7, "magnetic_order": "antiferromagnetic"}, "notes_on_the_results": {"notes": ["In this method it is a semimetal, whose few free carriers depend on how the Fermi level is smeared. Their plasma energy comes out about 0.3 eV (0.2 along a, 0.3 along b and 0.3 along c), which is too rough to count as a value, and the plasmon gets none either.", "Up to 8 eV, the mean ε₂ of the transitions between bands has local peaks of 11 at 1.4 eV and 9.4 at 6.7 eV. It first reaches 1 at 0.39 eV.", "At 633 nm, by axis, ε is 10 + 5.9i along a, 12 + 15i along b and 5.8 + 4.9i along c. Depending on the polarisation, it reflects 32% along a, 43% along b and 25% along c, a contrast of 19 points by the unrounded values.", "Between 0.5 and 5 eV, a small sphere of it in water absorbs with its most prominent peak at 3.48 eV, where its cross-section for each volume is 30 μm² per μm³ and ε is −0.35 + 5.4i for the polarisation that absorbs most. The sphere's plasmon needs ε₁ near −3.5 and a small ε₂.", "From 3.04 eV to 3.51 eV, ε₁ is negative for one polarisation and positive for another, and that is the widest of several such stretches. But to count as hyperbolic it has to be larger in size than ε₂ in both, and no such range is 0.05 eV wide. Within that stretch it comes nearest at 3.40 eV, where ε is 5.3 + 10i along a, −0.77 + 6.5i along b and 6.8 + 5.9i along c.", "The remaining notes are on the crystal's structure and ground state.", "The crystal lies 7 meV per atom above another structure of this formula, one from Alexandria in space group I4_1md."]}, "run_times": {"this_property": ["r²SCAN single point with independent-particle optics (12 atoms, 9×9×9 k-mesh, 122 bands, k·p interpolation between the k-points, spin-polarised): 66 s on 16 vCPUs (AMD EPYC)."]}}